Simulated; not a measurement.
{"material": "amorphous Ta₈₂Zr₁₂Ti₆ oxide", "family": "optical oxide films and glasses", "design": {"base": "Ta", "second": "Ti", "second_percent": 6, "third": "Zr", "third_percent": 12, "fourth": null, "fourth_percent": 0}, "nominal_atomic_percent": {"O": 70.67, "Ta": 24.05, "Ti": 1.76, "Zr": 3.52}, "method": "The learned potential PET-MAD-S 1.6 cooled 6 melts of about 100 atoms (starting temperature 4000 to 4400 K) at 88 to 97 K/ps, with its pressure corrected to DFT's, to 45% of their starting temperature, and then to 300 K in a few ps. r²SCAN+rVV10 then relaxed each glass's atoms and volume at 0 K. Springs kept the hot anions from pairing. So fast a quench leaves more disorder than a real glass has, and the composition may really crystallise or unmix. VASP then calculated the cells in r²SCAN+rVV10 at one k-point, without spin. A cell counts as relaxed if no force is over 0.15 eV/Å. A learned potential proposes how the ions follow a strain or a field, and directions in which it slides are pinned. That can leave one cell's modulus a fifth too high. The moduli are Voigt's averages, an upper bound. Neighbours are counted within 1.32 times the cation's usual distance to its three nearest anions, and their means are over the cations. The mean bond length averages each kind of bond's median. The formation energy is from the elements' crystals and molecules, whose runs had their own cutoff and k-meshes, with no correction. The electrons' responses are plain r²SCAN's. The spectrum is of independent electrons on a finer mesh, with the empty bands raised by HSE06's shift. Tauc's line is fitted where α is 30,000 to 200,000 per cm, and no gap is given where it ends well below the cells' lowest transitions. The index is at 633 nm, from ε∞ in a finite field, with that spectrum's dispersion.", "check_against_measurements": {"summary": "Against measurements on dense films and bulk glasses of oxides and oxynitrides, this method's mean error, and its root-mean-square error in a change, were: density 1% low and 5% (45 cases); Young's modulus 18% low and 21% (29 cases); index 1% high and 3% (34 cases); dielectric constant κ 3% low and 37% (76 cases); Tauc gap 13% low and 23% (31 cases, and 1 with no value). Over amorphous materials of all sorts, they were 1% high and 2% for 50 bond lengths, and 1% high and 13% for 53 coordination numbers. No formation energy or thermal conductivity was compared.", "properties": {"density": {"bar": "met", "least_change_taken_as_resolved": "12%"}, "Young's modulus": {"bar": "missed, with an error in a change of 21% (23% among films), against a bar of 11% and 64% for predicting no change", "least_change_taken_as_resolved": "26%"}, "refractive index": {"bar": "missed, with an error in a change of 4.1% among films, against a bar of 3.5% and 19% for predicting no change", "least_change_taken_as_resolved": "7%"}, "dielectric constant κ": {"bar": "missed, with an error in a change of 37% (45% among films), against a bar of 15% and 90% for predicting no change", "least_change_taken_as_resolved": "57%"}, "Tauc gap": {"bar": "missed, with an error in a change of 23%, against a bar of 9% and 39% for predicting no change", "least_change_taken_as_resolved": "26%"}, "mean bond length": {"bar": "missed, with an error in a change of 2.7% among films, against a bar of 2% and 22% for predicting no change", "least_change_taken_as_resolved": "4%"}, "mean coordination number": {"bar": "missed, with an error in a change of 13% (15% among films), against a bar of 10% and 69% for predicting no change", "least_change_taken_as_resolved": "17%"}}}, "density_g_per_cm3": {"mean": 6.958, "standard_error": 0.086, "cells": 6}, "youngs_modulus_gpa": {"mean": 92.252, "standard_error": 5.438, "cells": 6}, "refractive_index": {"mean": 2.082, "standard_error": 0.016, "cells": 4}, "static_dielectric_constant": {"mean": 17.672, "standard_error": 0.621, "cells": 4}, "tauc_gap_ev": {"mean": 4.67, "standard_error": 0.05, "cells": 4}, "mean_coordination": {"mean": 5.676, "standard_error": 0.062, "cells": 6}, "mean_bond_length_angstrom": {"mean": 1.973, "standard_error": 0.005, "cells": 6}, "formation_energy_ev_per_atom": {"mean": -3.098, "standard_error": 0.004, "cells": 6}, "reuss_lower_bound_on_youngs_modulus_gpa": 83.169, "neighbours": {"O": {"Ta": {"number": 1.922, "median_distance_angstrom": 1.958}, "Ti": {"number": 0.13, "median_distance_angstrom": 1.885}, "Zr": {"number": 0.304, "median_distance_angstrom": 2.109}}, "Ta": {"O": {"number": 5.66, "median_distance_angstrom": 1.958}}, "Ti": {"O": {"number": 5.0, "median_distance_angstrom": 1.885}}, "Zr": {"O": {"number": 6.143, "median_distance_angstrom": 2.109}}}, "spectrum": {"note": "Near and below the gap it includes the defect states that so fast a quench leaves.", "photon_energy_ev": [3.7, 4.2, 4.7, 5.2, 5.7, 6.2, 6.7, 7.2, 7.7], "epsilon_2": [0.0, 0.0, 0.048, 0.753, 2.632, 4.652, 5.593, 5.457, 5.099]}, "notes_on_the_results": {"remarks": ["HSE06's highest filled and lowest empty levels at Γ, which may be a defect's, lie 4.47, 4.68, 4.77, 4.53 eV apart in the cells. It puts the six levels on each side of the gap 1.10 eV further apart, on average, than r²SCAN does.", "Tauc's line is fitted to the cells' mean r²SCAN spectrum of independent electrons, raised by that much, where α is 30,000 to 200,000 cm⁻¹. α first reaches 10,000 cm⁻¹ at 4.85 eV and 100,000 cm⁻¹ at 5.30 eV.", "The cells' own indices are 2.130, 2.070, 2.063, 2.064, and those cells' mean density is 6.891 g/cm³."]}, "run_times": ["melt and quench on the learned potential PET-MAD-S 1.6 (with VASP's single points, to correct its pressure), 6 runs (99 to 102 atoms): 5,845 to 11,204 s each on 4 vCPUs (AMD EPYC, Intel Xeon).", "r²SCAN+rVV10 relaxation in VASP, 6 runs (99 to 102 atoms): 646 to 1,831 s each on 16 vCPUs (AMD EPYC).", "r²SCAN response to a field in VASP, 4 runs (99 to 102 atoms): 1,673 to 3,902 s each on 16 vCPUs (AMD EPYC, Intel Xeon).", "r²SCAN+rVV10 force constants in VASP, 4 runs (99 to 102 atoms): 737 to 1,228 s each on 16 vCPUs (AMD EPYC, Intel Xeon).", "r²SCAN+rVV10 elastic constants in VASP, 6 runs (99 to 102 atoms): 1,266 to 1,520 s each on 16 vCPUs (AMD EPYC, Intel Xeon).", "HSE06 levels in VASP, 4 runs (99 to 102 atoms): 337 to 369 s each on 16 vCPUs (AMD EPYC, Intel Xeon).", "r²SCAN optical spectrum in VASP, 4 runs (99 to 102 atoms): 580 to 1,380 s each on 16 vCPUs (AMD EPYC, Intel Xeon).", "r²SCAN response to a field in VASP (again, by damped steps, as the Born charges had missed their sum rule) (102 atoms): 5,883 s on 16 vCPUs (AMD EPYC)."]}